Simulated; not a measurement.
{"formula": "Sr2Bi2Se5", "space_group": "P-3m1", "property": "one free layer's structure and bands, and the energy to peel it off the crystal", "method": {"name": "r²SCAN+rVV10, with HSE06 for the gap that is marked so", "program": "dft", "known_error": "In our tests its exfoliation energies lay within the wide scatter of measurements for three crystals and 35% under the one measurement for a fourth, the gaps of 11 monolayers were on average a fifth narrower than tunnelling spectra give on a substrate (which itself narrows them), and the ionisation energies of three dichalcogenides were within 0.15 eV of the usual values on a substrate, so that with the narrow gaps their affinities came out 0.4 to 0.6 eV too large, while wide-gap BN's ionisation energy was 1.5 eV too small. Those tests were all without HSE06."}, "notes": ["The layer's other figures leave out spin–orbit coupling.", "The shortest contact between the crystal's layers is Se–Se.", "The layer was relaxed with about 14 Å of vacuum between its images, keeping its symmetry, and wasn't tested for distortions or unstable vibrations. Its cell is converged to about 0.3% by its stress, with any steps made between relaxations in fixed cells.", "The space group and the ground state are the bulk crystal's, as are the sizes of the errors in the later notes, though their warnings about the method hold for the layer too.", "The remaining notes are on the crystal's structure and ground state.", "The ground state's two gaps alone don't show whether spin–orbit coupling has inverted the bands.", "Without spin–orbit coupling, the gap in r²SCAN+rVV10 of a compound of Pb, Bi or Po can be far wider than the real one, as it is in PbTe and Bi₂Te₃.", "With spin–orbit coupling a gap in r²SCAN+rVV10 is usually too narrow, unless the bands are inverted, so it needn't be nearer the real one than the gap without."], "caution": "Some of these results are doubtful; see the notes after them.", "structure": {"free_layer": {"layer_group_in_its_standard_setting": "p-3m1", "cell": {"a": 4.258, "b": 4.258, "gamma": 120.0}, "columns": ["element", "x", "y", "height_Å"], "atoms": [["Sr", 0.3333, 0.6667, -1.854], ["Sr", 0.6667, 0.3333, 1.854], ["Bi", 0.0, 0.0, -5.623], ["Bi", 0.0, 0.0, 5.623], ["Se", 0.3333, 0.6667, -7.101], ["Se", 0.6667, 0.3333, -3.697], ["Se", 0.0, 0.0, 0.0], ["Se", 0.3333, 0.6667, 3.697], ["Se", 0.6667, 0.3333, 7.101]], "relaxed_in": "r²SCAN+rVV10"}, "bulk_crystal": {"cell": {"a": 4.27, "c": 16.909}, "sites": [["Sr", "2d", "1/3", "2/3", 0.1094], ["Bi", "2c", 0, 0, 0.3316], ["Se", "1a", 0, 0, 0], ["Se", "2d", "1/3", "2/3", 0.4189], ["Se", "2d", "1/3", "2/3", 0.7819]], "relaxed_in": "r²SCAN+rVV10", "starting_structure": "a calculated one, made by putting other elements into a structure from the Materials Project or the Crystallography Open Database and relaxing it with the learned potential PET-OMat"}}, "values": {"exfoliation_energy_meV_per_Å2": 18.1, "exfoliation_energy_meV_per_atom": 32, "layer_band_gap_eV": 1.57, "layer_gap_is_direct": false, "layer_least_direct_gap_eV": 1.92, "layer_valence_top_at": "a point 0.3 of the way from Γ to K", "layer_conduction_bottom_at": "Γ", "layer_band_gap_hse06_eV": 1.84, "layer_band_gap_with_spin_orbit_eV": 1.0, "layer_ionisation_energy_eV": 6.49, "layer_electron_affinity_eV": 4.92, "layer_magnetic_order": "none", "layer_thickness_between_outermost_nuclei_Å": 14.2, "layer_strain_when_freed_percent": -0.3, "layer_spacing_in_the_crystal_Å": 16.91, "shortest_contact_between_layers_Å": 3.69}, "ground_state": {"method": "r²SCAN+rVV10", "program": "dft", "energy_above_hull_meV_per_atom": 36, "magnetic_order": "none"}, "notes_on_the_results": {"notes": ["Where the edges lie is less sure than the gap, since other valleys may come close.", "In HSE06, by the DFT code, at the same positions and without spin–orbit coupling, the layer's gap is 1.84 eV, indirect by 0.37 eV. The crystal's gap in HSE06 is 1.24 eV.", "In the DFT code's r²SCAN+rVV10, the layer's gap is 1.00 eV with spin–orbit coupling and 1.57 eV without."]}, "run_times": {"this_property": ["r²SCAN+rVV10 single point, 7 runs (9 atoms): from 10 s to 22 s (both of those: 192 k-points) on 4 vCPUs, summing to 91 s.", "r²SCAN+rVV10 single point (9 atoms, 192 k-points): 16 s on 16 vCPUs (Intel Xeon).", "r²SCAN+rVV10 relaxation in a fixed cell, 2 runs (9 atoms, 64 k-points, cell with vacuum, 5 steps): 10 to 16 s each on 16 vCPUs (AMD EPYC).", "r²SCAN+rVV10 relaxation in a fixed cell (9 atoms, 64 k-points, cell with vacuum, 5 steps): 16 s on 4 vCPUs (Intel Xeon Platinum 8375C).", "r²SCAN+rVV10 single point with band energies, 6 runs (9 atoms, cell with vacuum): from 11 s (27 k-points, bands at 8 k-points) to 19 s (36 k-points, bands at 27 k-points) on 4 vCPUs (AMD EPYC), summing to 88 s.", "HSE06 single point with band energies (9 atoms, 27 k-points, bands at 1 k-point, cell with vacuum): 28 s on 16 vCPUs (AMD EPYC).", "HSE06 single point (9 atoms, 98 k-points): 28 s on 16 vCPUs (AMD EPYC).", "r²SCAN+rVV10+SOC single point with band energies, 2 runs (9 atoms, 25 k-points, cell with vacuum): 13 s (bands at 10 k-points) and 13 s (with a search for the band edges over many further k-points) on 16 vCPUs (AMD EPYC).", "Together these used 46 vCPU-minutes."]}}